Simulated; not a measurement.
{"formula": "Ag3NSeO3", "space_group": "R3c", "property": "electric field gradients and quadrupole couplings", "method": {"name": "r²SCAN", "program": "dft", "known_error": "In our tests on 74 crystals, 83 quadrupole couplings of various elements lay typically 10% from the measured ones, and within 25% four times in five, though small ones can be far off."}, "notes": ["The gradients are for atoms at rest. Vzz is the tensor's principal value of largest size. A coupling is the size of eQVzz/h, for the isotope's tabulated quadrupole moment Q (Stone, IAEA, INDC(NDS)-0833, 2021).", "The remaining notes are on the crystal's structure and ground state.", "r²SCAN puts Cu's and Ag's filled d levels too high, so such a compound's gap is typically 0.8 to 1.5 eV too narrow, and can close."], "structure": {"cell": {"a": 8.459, "c": 11.563}, "sites": [["Ag", "18b", 0.061, 0.2615, 0], ["N", "6a", 0, 0, 0.068], ["Se", "6a", 0, 0, 0.2173], ["O", "18b", 0.0733, 0.2087, 0.2724]], "relaxed_in": "r²SCAN", "starting_structure": "a measured one from the Crystallography Open Database"}, "values": {"sites": {"Ag": {"Vzz_1e21_V_per_m2": -16.6, "asymmetry": 0.32}, "N": {"Vzz_1e21_V_per_m2": 8.68, "asymmetry": 0.0, "Vzz_axis": "along c (towards a neighbouring Se)", "isotope": "14N", "quadrupole_coupling_size_MHz": 4.29, "highest_NQR_line_MHz": 3.22}, "Se": {"Vzz_1e21_V_per_m2": -9.03, "asymmetry": 0.0}, "O": {"Vzz_1e21_V_per_m2": 16.5, "asymmetry": 0.34, "isotope": "17O", "quadrupole_coupling_size_MHz": 10.2, "highest_NQR_line_MHz": 3.01}}}, "ground_state": {"method": "r²SCAN", "program": "dft", "energy_above_hull_meV_per_atom": 327, "magnetic_order": "none"}, "notes_on_the_results": {"notes": ["By Löwdin's projections, N's p orbital along the axis of Vzz holds 1.18 electrons, and the two across it 1.61 each on average. These counts move charge from anions to cations, so they compare only between sites with like neighbours, and to about 0.03 electron. They can explain a change of tens of percent in a gradient, but no smaller one."]}, "run_times": {"this_property": ["r²SCAN single point with electric field gradients (16 atoms, 175 k-points): 19 s on 4 vCPUs (Intel Xeon).", "r²SCAN single point (16 atoms, 175 k-points): 24 s on 4 vCPUs (Intel Xeon).", "Together these used 2.9 vCPU-minutes."]}}